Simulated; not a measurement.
{"formula": "RhPd3Pt4", "space_group": "I4/mmm", "property": "plasma frequency and Fermi velocity", "method": {"name": "r²SCAN", "program": "The DFT code and BoltzTraP2 26.3.1", "known_error": "In our tests on 28 metals, its plasma frequencies missed the measured ones by 13% in the median and were mostly too high, most of all in the magnets Fe and FeSn, at 1.7 and 2.6 times the measured."}, "notes": ["BoltzTraP2 interpolated the bands from 7560 irreducible k-points. The sums over the Fermi surface are at 300 K, without spin–orbit coupling. The plasma frequency is Drude's, unscreened. All electrons are taken to have one mean free path λ, which isn't calculated. Correlations that make electrons heavier are left out.", "These are the figures of the magnetic order that is given, and can change much with that order.", "The remaining notes are on the crystal's structure and ground state.", "The magnetic orders were compared without spin–orbit coupling, which is strong on Rh, and can change which is lowest.", "r²SCAN can give a metal moments that are too large, or that the real one lacks, and can choose the wrong order."], "values": {"plasma_frequency_eV": 6.07, "rms_fermi_velocity_1e5_m_per_s": 3.74, "resistivity_times_mean_free_path_1e-16_ohm_m2": 6.07, "lowest_plasma_frequency_eV": 5.56, "highest_plasma_frequency_eV": 6.31, "resistivity_times_mean_free_path_along_best_axis_1e-16_ohm_m2": 5.67, "resistivity_times_mean_free_path_along_worst_axis_1e-16_ohm_m2": 7.08, "spin_polarisation_of_current_percent": 4}, "structure": {"cell": {"a": 3.901, "c": 15.739}, "sites": [["Rh", "2a", 0, 0, 0], ["Pd", "2b", 0, 0, 0.5], ["Pd", "4e", 0, 0, 0.2498], ["Pt", "8g", 0, 0.5, 0.123]], "relaxed_in": "r²SCAN", "starting_structure": "a calculated one from the Alexandria database"}, "ground_state": {"method": "r²SCAN", "program": "dft", "energy_above_hull_meV_per_atom": 15, "magnetic_order": "ferromagnetic"}, "notes_on_the_results": {"notes": ["The plasma frequency is 6.31 eV in the ab plane and 5.56 along c, with a root mean square of 6.07.", "The resistivity times λ is 5.67 × 10⁻¹⁶ Ω m² in the ab plane and 7.08 along c, with a harmonic mean of 6.07.", "The mean plasma frequency is 4.37 eV for the majority spin and 4.22 eV for the minority spin, which add in squares. In these sums the two spins have 0.59 and 0.92 states per eV and atom, with root-mean-square velocities of 4.32 and 3.32 × 10⁵ m/s. With one relaxation time, the current's spin polarisation is 4%, in favour of the majority spin.", "The remaining notes are on the crystal's structure and ground state.", "Spin–orbit coupling takes the ground state's largest spin moment from 0.76 to 0.39 μB."]}, "run_times": {"this_property": ["r²SCAN single point with band energies, 33 runs (8 atoms, 784 k-points, spin-polarised): from 16 s (bands at 65 k-points) to 38 s (bands at 473 k-points) on 16 vCPUs, summing to 15 min.", "BoltzTraP2, band interpolation and Boltzmann transport, 5 runs (8 atoms): from 13 s (26 bands, 65 irreducible k-points) to 1.8 min (27 bands, 2,669 irreducible k-points) on 4 vCPUs (AMD EPYC), summing to 3.5 min.", "BoltzTraP2, band interpolation and Boltzmann transport (8 atoms, 27 bands, 7,560 irreducible k-points): 7.9 min on 32 vCPUs (AMD EPYC).", "Together these used 8.5 vCPU-hours."]}}